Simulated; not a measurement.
{"material": "amorphous HfSiO₄", "defect": "electrons trapped by the film itself, singly and as a closed-shell pair", "method": "These results are calculated by density functional theory, in the hybrid HSE06 unless a key names another functional. The film is modelled by 6 periodic cells, with no surface, which were chosen from 8 for a low energy, a wide gap and few dangling bonds. First the learned potential PET-MAD-S 1.6 quenched them from the melt at about 70 K/ps, with springs to keep hot anions from pairing. r²SCAN then aged each by keeping whichever of over 100 local disturbances lowered it, and r²SCAN+rVV10 relaxed it to zero stress. Plain r²SCAN then relaxed its atoms once more. Each site is one cell, with the deepest trap that was found in it at each charge. A pair can lie elsewhere than a single carrier, or switch several bonds, so U needn't be one trap's. Our plane-wave PAW DFT code relaxed each charge at fixed volume and spin, first in r²SCAN (500 eV) from distorted starts and from the neighbouring charges' structures, and then in HSE06 (450 eV) from the best of those, at Γ. Spin–orbit coupling and zero-point motion are left out. Charged cells have Kumagai and Oba's correction, and vertical levels that of Gake et al., both in our own code, with the film's dielectric constants from perturbation theory in r²SCAN, at Γ in one to three of its cells.", "known_error": "In our tests, mostly on vacancies, H and main-group guests in oxides and nitrides, a site's thermodynamic level in HSE06 moved by 0.05 eV in VASP at the same structures (root mean square), by 0.2 in a cell four times as large, and by 0.2 with 60% more starts, which moved a mean of six sites by 0.1. Most hardly moved, and a few by 1 eV or more. Those starts moved HSE06's vertical levels by 0.4 eV, and formation energies in both HSE06 and r²SCAN by 0.2, apart from two sites in Si₃N₄. Where we compared them, HSE06's gaps of such cells lay from about 1.5 eV under measured ones (SiO₂ and AlN) to about 1 over (Nb₂O₅), so whether a level near an edge is in a real film's gap isn't settled.", "check_against_measurements": "In HSE06, eleven vertical levels in amorphous oxides were 0.9 eV from measured absorption, photoemission and detrapping energies (root mean square), which misses our bar of 0.6, though an absorption also has the attraction that these leave out. The error in a change was 1.2 eV, against 2.1 for predicting none. HSE06's thermodynamic levels in two silicate glasses failed against redox potentials in melts: under 80% of pairs were in order, and changes were worse than predicting none. A melt compensates each charge and these cells don't, and the errors follow the defect's charge, by about 1 eV for each unit.", "definitions": "A level is the Fermi level at which two relaxed charges are equal in energy, whatever barrier lies between them. A vertical level keeps the atoms of its first charge, and has no attraction between electron and hole. Each method's edges are its own highest filled and lowest empty levels of the same cell with nothing added. They can be tail states, and they and the film's own traps can lie on the miscoordinated atoms that a fast quench leaves. U is the level at which a charge gains an electron less that at which it loses one. A carrier counts as spread if under about half of it lies in a sphere of 15 atoms' volume. So small a cell can't hold a shallow, hydrogen-like state. A state with no unpaired electron is spin-restricted. Each method has its own state of each charge, which is the lowest that it found, except that one with a spread carrier has to be 0.7 eV lower to count. Charges that weren't tried can be lower, as the film itself can trap further carriers. A bond is any contact within 0.45 Å of the covalent radii's sum that no third atom bridges at over 80°. An atom's spin or share is that in its Voronoi cell.", "charges_tried": ["0", "−1", "−2"], "site": "5 of 6", "the_host_cells_atoms_by_number_of_bonds_in_r2scan": {"Hf": {"5": 5, "6": 9, "7": 4}, "O": {"2": 40, "3": 29, "4": 3}, "Si": {"4": 18}}, "structure_before_relaxing_made_from_the_r2scan_host": {"lattice_angstrom": [[11.917, 0.089, -0.048], [0.1, 10.959, -0.023], [-0.044, -0.022, 11.707]], "positions_angstrom": {"Hf1": [8.77, 1.28, 11.3], "Hf2": [3.52, 7.93, 1.06], "Hf3": [5.63, 10.28, 0.23], "Hf4": [7.26, 10.35, 9.0], "Hf5": [11.68, 1.98, 4.82], "Hf6": [3.83, 9.63, 4.35], "Hf7": [6.43, 8.06, 6.2], "Hf8": [4.87, 8.41, 9.19], "Hf9": [7.52, 6.52, 8.94], "Hf10": [10.15, 3.34, 2.2], "Hf11": [7.11, 8.44, 2.9], "Hf12": [7.24, 3.29, 9.19], "Hf13": [11.33, 5.19, 5.19], "Hf14": [0.29, 3.2, 10.49], "Hf15": [1.76, 10.79, 9.39], "Hf16": [8.92, 8.49, 11.28], "Hf17": [0.06, 0.48, 0.44], "Hf18": [10.35, 4.05, 7.98], "O19": [3.36, 3.97, 8.41], "O20": [3.06, 6.53, 9.05], "O21": [10.43, 0.71, 10.25], "O22": [10.52, 1.32, 3.08], "O23": [12.01, 10.23, 8.63], "O24": [5.75, 6.94, 8.07], "O25": [9.33, 9.65, 9.22], "O26": [10.73, 4.71, 10.14], "O27": [1.11, 6.04, 4.98], "O28": [8.04, 8.33, 4.79], "O29": [8.25, 10.84, 2.82], "O30": [1.53, 7.56, 7.08], "O31": [10.36, 8.79, 5.96], "O32": [9.82, 6.41, 4.9], "O33": [5.85, 2.89, 10.71], "O34": [8.52, 4.91, 8.46], "O35": [10.9, 3.3, 6.06], "O36": [6.68, 6.6, 2.67], "O37": [0.69, 7.6, 9.62], "O38": [2.1, 0.93, 7.92], "O39": [6.04, 6.36, 5.38], "O40": [10.88, 8.17, 11.49], "O41": [10.05, 0.55, 7.5], "O42": [5.52, 9.01, 1.8], "O43": [1.62, 1.9, 5.44], "O44": [7.21, 8.32, 9.88], "O45": [6.12, 0.85, 1.35], "O46": [4.07, 4.96, 10.86], "O47": [11.17, 2.48, 0.46], "O48": [8.79, 6.39, 10.75], "O49": [5.72, 9.12, 4.58], "O50": [7.51, 0.25, 7.24], "O51": [1.34, 0.48, 1.91], "O52": [11.59, 3.72, 3.56], "O53": [8.39, 8.41, 1.4], "O54": [8.7, 1.75, 5.4], "O55": [8.72, 2.66, 7.79], "O56": [5.89, 9.38, 7.68], "O57": [8.45, 2.06, 1.49], "O58": [3.17, 10.62, 5.87], "O59": [5.26, 4.59, 3.55], "O60": [1.71, 7.49, 0.34], "O61": [3.64, 10.64, 0.53], "O62": [10.53, 9.63, 3.43], "O63": [11.61, 11.06, 5.31], "O64": [3.98, 2.03, 6.62], "O65": [7.8, 10.4, 11.31], "O66": [11.17, 5.58, 7.12], "O67": [5.84, 3.29, 7.88], "O68": [8.3, 7.44, 7.07], "O69": [1.64, 4.57, 10.28], "O70": [4.63, 8.21, 11.17], "O71": [11.74, 2.81, 8.69], "O72": [3.7, 0.37, 3.22], "O73": [0.91, 9.76, 11.18], "O74": [3.19, 7.84, 5.03], "O75": [5.96, 4.7, 0.99], "O76": [5.39, 10.35, 9.91], "O77": [4.39, 4.5, 6.05], "O78": [10.21, 10.81, 1.0], "O79": [7.63, 1.3, 9.68], "O80": [8.87, 3.71, 3.67], "O81": [2.84, 9.01, 8.9], "O82": [6.82, 2.05, 3.62], "O83": [2.78, 9.19, 2.49], "O84": [6.51, 5.19, 10.09], "O85": [8.66, 3.46, 10.85], "O86": [9.91, 4.9, 1.0], "O87": [6.94, 3.88, 5.46], "O88": [0.75, 8.63, 4.77], "O89": [1.23, 1.33, 10.74], "O90": [4.13, 6.35, 1.94], "Si91": [8.7, 1.27, 6.96], "Si92": [7.29, 1.24, 2.34], "Si93": [7.84, 2.89, 4.58], "Si94": [0.51, 8.15, 11.15], "Si95": [2.66, 1.13, 6.41], "Si96": [5.55, 4.38, 11.16], "Si97": [5.65, 4.84, 5.11], "Si98": [10.5, 10.73, 8.84], "Si99": [9.23, 7.66, 5.71], "Si100": [9.9, 10.86, 2.62], "Si101": [9.46, 4.92, 11.15], "Si102": [11.31, 9.56, 4.89], "Si103": [1.93, 7.63, 8.61], "Si104": [4.38, 3.44, 7.26], "Si105": [5.5, 5.56, 2.29], "Si106": [2.92, 10.8, 1.99], "Si107": [3.04, 4.97, 9.63], "Si108": [1.69, 7.47, 5.45]}}, "gap_in_hse06_ev": 5.92, "gap_in_r2scan_ev": 4.71, "levels": [{"charges": "0/−1", "above_valence_edge_in_hse06_ev": 5.49, "below_conduction_edge_in_hse06_ev": 0.43, "above_valence_edge_in_r2scan_ev": 4.58}, {"charges": "−1/−2", "above_valence_edge_in_hse06_ev": 4.19, "below_conduction_edge_in_hse06_ev": 1.73, "above_valence_edge_in_r2scan_ev": 3.27}, {"charges": "0/−2", "above_valence_edge_in_hse06_ev": 4.84, "below_conduction_edge_in_hse06_ev": 1.08, "above_valence_edge_in_r2scan_ev": 3.92}], "vertical_levels": [{"from_charge": "−1", "to_charge": "0", "above_valence_edge_in_hse06_ev": 4.22, "below_conduction_edge_in_hse06_ev": 1.7}, {"from_charge": "−1", "to_charge": "−2", "above_valence_edge_in_hse06_ev": 6.73, "below_conduction_edge_in_hse06_ev": -0.81, "notes_on_hse06": ["Here it lies within the conduction band."]}, {"from_charge": "−2", "to_charge": "−1", "above_valence_edge_in_hse06_ev": 0.75, "below_conduction_edge_in_hse06_ev": 5.17}], "u_by_charge_in_hse06_ev": {"−1": -1.3}, "states_in_hse06": [{"charge": "0", "unpaired_electrons": 0, "lowest_of_the_charges_tried_at_fermi_levels": "below 4.84 eV", "unpaired_electrons_tried_in_either_method": [0], "starts": {"HSE06": 1, "r²SCAN": 2}, "largest_force_ev_per_angstrom": 0.034}, {"charge": "−1", "unpaired_electrons": 1, "carriers": "bound", "correction_included_in_hse06_ev": 0.17, "atoms_with_most_spin": [{"atom": "Hf8", "spin": 0.27, "bonds": "O at 2.03, O at 2.03, O at 2.07, O at 2.15, O at 2.17, O at 2.67, O at 2.67 Å"}, {"atom": "Hf7", "spin": 0.26, "bonds": "O at 1.93, O at 2.04, O at 2.10, O at 2.21, O at 2.22, O at 2.28 Å"}], "other_minima": [{"uncorrected_energy_over_this_in_hse06_ev": 0.15, "unpaired_electrons": 1}, {"uncorrected_energy_over_this_in_hse06_ev": 0.21, "unpaired_electrons": 1}, {"uncorrected_energy_over_this_in_hse06_ev": 1.26, "unpaired_electrons": 1}], "unpaired_electrons_tried_in_either_method": [1], "starts": {"HSE06": 6, "r²SCAN": 12}, "largest_force_ev_per_angstrom": 0.02, "relaxed_positions_of_atoms_that_moved_over_0.15_angstrom": {"Hf8": [4.84, 8.47, 9.01], "O56": [6.11, 9.37, 7.71], "O74": [3.07, 7.77, 4.89]}}, {"charge": "−2", "unpaired_electrons": 0, "carriers": "bound", "lowest_of_the_charges_tried_at_fermi_levels": "above 4.84 eV", "correction_included_in_hse06_ev": 0.46, "shortest_new_or_shortened_unbridged_contacts_between_the_films_cations": ["Si94–Si101 at 2.30 Å"], "trapped_pairs": [{"what": "a pair of electrons", "mainly_on": [{"atom": "Si94", "share": 0.22, "bonds": "O at 1.61, O at 1.65, O at 1.68, Si at 2.30 Å"}, {"atom": "Si101", "share": 0.2, "bonds": "O at 1.64, O at 1.65, O at 1.70, Si at 2.30 Å"}, {"atom": "O26", "share": 0.1, "bonds": "Si at 1.65, Hf at 2.17, Hf at 2.19 Å"}]}], "unpaired_electrons_tried_in_either_method": [0], "starts": {"HSE06": 1, "r²SCAN": 17}, "largest_force_ev_per_angstrom": 0.037, "relaxed_positions_of_atoms_that_moved_over_0.15_angstrom": {"Hf2": [3.03, 7.95, 0.78], "Hf3": [5.57, 10.56, 0.28], "Hf5": [11.88, 1.94, 4.8], "Hf6": [3.74, 9.5, 4.27], "Hf8": [4.99, 8.42, 9.32], "Hf9": [7.67, 6.58, 9.04], "Hf10": [10.36, 3.29, 2.06], "Hf12": [7.39, 3.32, 9.34], "Hf13": [11.12, 5.07, 5.05], "Hf14": [0.21, 2.82, 10.5], "Hf15": [1.84, 10.38, 9.39], "Hf16": [8.93, 8.76, 11.37], "Hf17": [0.07, -0.18, 0.22], "O19": [3.51, 3.55, 8.43], "O20": [2.56, 5.91, 8.77], "O21": [10.44, 0.52, 10.24], "O23": [11.99, 10.07, 8.66], "O24": [5.84, 6.94, 8.22], "O26": [10.94, 4.68, 10.02], "O27": [0.9, 5.95, 4.86], "O30": [1.41, 7.47, 6.96], "O36": [6.46, 6.78, 2.67], "O37": [0.59, 7.44, 9.52], "O38": [2.38, 0.62, 8.05], "O39": [5.8, 6.4, 5.53], "O40": [11.08, 8.79, 11.4], "O42": [5.74, 9.42, 1.86], "O43": [1.74, 1.75, 5.66], "O45": [6.23, 1.16, 1.26], "O46": [4.13, 5.09, 10.61], "O47": [11.17, 2.21, 0.46], "O48": [9.14, 6.71, 10.68], "O51": [1.14, 0.32, 1.8], "O52": [11.78, 3.61, 3.48], "O57": [8.6, 2.18, 1.5], "O58": [3.2, 10.4, 5.89], "O59": [5.06, 4.8, 3.56], "O60": [1.38, 7.0, 0.33], "O61": [3.71, 11.14, 0.67], "O64": [4.21, 1.73, 6.64], "O66": [11.03, 5.51, 6.97], "O67": [6.05, 3.19, 7.87], "O69": [1.84, 3.91, 10.44], "O70": [4.46, 8.35, 11.26], "O71": [11.68, 2.65, 8.64], "O72": [3.36, 0.36, 3.37], "O73": [1.66, 9.52, 11.31], "O74": [3.0, 7.72, 4.84], "O75": [5.73, 4.87, 1.02], "O77": [4.47, 4.23, 6.04], "O80": [9.18, 3.82, 3.73], "O81": [2.91, 8.53, 8.84], "O82": [6.95, 2.33, 3.54], "O83": [2.79, 9.22, 2.3], "O84": [6.71, 5.29, 10.26], "O85": [8.92, 3.14, 10.67], "O86": [10.34, 4.95, 0.89], "O87": [7.04, 4.14, 5.3], "O88": [0.61, 8.54, 4.67], "O89": [1.08, 0.94, 10.6], "O90": [3.93, 6.58, 1.86], "Si92": [7.38, 1.43, 2.3], "Si93": [7.98, 3.08, 4.54], "Si94": [0.07, 7.34, 11.09], "Si95": [2.83, 0.91, 6.52], "Si101": [10.43, 5.73, 11.18], "Si103": [1.82, 7.3, 8.49], "Si104": [4.58, 3.17, 7.27], "Si105": [5.26, 5.77, 2.28], "Si106": [2.8, 10.89, 1.97], "Si107": [3.0, 4.57, 9.56], "Si108": [1.52, 7.36, 5.33]}}]}